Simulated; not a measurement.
{"formula": "YCu2Zn2", "space_group": "I4/mmm", "property": "electric field gradients and quadrupole couplings", "method": {"name": "r²SCAN", "program": "dft", "known_error": "In our tests on 74 crystals, 83 quadrupole couplings of various elements lay typically 10% from the measured ones, and within 25% four times in five, though small ones can be far off."}, "notes": ["The gradients are for atoms at rest. Vzz is the tensor's principal value of largest size. A coupling is the size of eQVzz/h, for the isotope's tabulated quadrupole moment Q (Stone, IAEA, INDC(NDS)-0833, 2021)."], "caution": "Some of these results are doubtful; see the notes after them.", "values": {"sites": {"Y": {"Vzz_1e21_V_per_m2": 6.09, "asymmetry": 0.0}, "Cu": {"Vzz_1e21_V_per_m2": -2.4, "asymmetry": 0.0, "Vzz_axis": "along c (towards a neighbouring Cu)", "isotope": "63Cu", "quadrupole_coupling_size_MHz": 12.8, "highest_NQR_line_MHz": 6.38}, "Zn": {"Vzz_1e21_V_per_m2": -3.22, "asymmetry": 0.0, "isotope": "67Zn", "quadrupole_coupling_size_MHz": 9.5, "highest_NQR_line_MHz": 2.85}}}, "structure": {"cell": {"a": 3.902, "c": 10.905}, "sites": [["Y", "2a", 0, 0, 0], ["Cu", "4e", 0, 0, 0.3906], ["Zn", "4d", 0, 0.5, 0.25]], "relaxed_in": "r²SCAN", "starting_structure": "a calculated one from the Alexandria database"}, "ground_state": {"method": "r²SCAN", "program": "dft", "energy_above_hull_meV_per_atom": 55, "magnetic_order": "none"}, "notes_on_the_results": {"notes": ["By Löwdin's projections, Cu's d orbitals hold 9.77 electrons, and dxy + dx²−y² − (dxz + dyz)/2 − dz² is −0.01, with z along the axis of Vzz. These counts move charge from anions to cations, so they compare only between sites with like neighbours, and to about 0.03 electron. A positive imbalance makes Vzz more positive, but uneven p orbitals, which aren't counted, often outweigh it.", "At Y and Zn, a coarser mesh of k-points may change the gradient by up to a quarter, or by 0.04 × 10²¹ V/m² where it is small."]}, "run_times": {"this_property": ["r²SCAN single point with electric field gradients (5 atoms, 5,400 k-points): 6 s on 16 vCPUs (AMD EPYC).", "r²SCAN single point with electric field gradients (5 atoms, 2,048 k-points): 19 s on 4 vCPUs (AMD EPYC).", "r²SCAN single point (5 atoms, 972 k-points): 15 s on 4 vCPUs (AMD EPYC).", "Together these used 3.9 vCPU-minutes."]}}